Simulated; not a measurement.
{"formula": "Hf3ZnO", "space_group": "Cmcm", "property": "plasma frequency and Fermi velocity", "method": {"name": "r²SCAN", "program": "The DFT code and BoltzTraP2 26.3.1", "known_error": "In our tests on 28 metals, its plasma frequencies missed the measured ones by 13% in the median and were mostly too high, most of all in the magnets Fe and FeSn, at 1.7 and 2.6 times the measured."}, "notes": ["BoltzTraP2 interpolated the bands from 560 irreducible k-points. The sums over the Fermi surface are at 300 K, without spin–orbit coupling. The plasma frequency is Drude's, unscreened. All electrons are taken to have one mean free path λ, which isn't calculated. Correlations that make electrons heavier are left out."], "structure": {"cell": {"a": 3.351, "b": 11.059, "c": 8.729}, "sites": [["Hf", "4c", 0, 0.0513, 0.25], ["Hf", "8f", 0, 0.3671, 0.0456], ["Zn", "4c", 0, 0.749, 0.25], ["O", "4a", 0, 0, 0]], "relaxed_in": "r²SCAN", "starting_structure": "a calculated one from the Alexandria database"}, "values": {"plasma_frequency_eV": 3.8, "rms_fermi_velocity_1e5_m_per_s": 4.21, "resistivity_times_mean_free_path_1e-16_ohm_m2": 15.0, "lowest_plasma_frequency_eV": 2.24, "highest_plasma_frequency_eV": 5.37, "resistivity_times_mean_free_path_along_best_axis_1e-16_ohm_m2": 8.03, "resistivity_times_mean_free_path_along_worst_axis_1e-16_ohm_m2": 41.8}, "ground_state": {"method": "r²SCAN", "program": "dft", "energy_above_hull_meV_per_atom": 40, "magnetic_order": "none"}, "notes_on_the_results": {"notes": ["The plasma frequency is 5.37 eV along a, 3.07 along c and 2.24 along b, with a root mean square of 3.80. On their own k-mesh, these sums have 0.50 states per eV and atom at the Fermi level.", "The resistivity times λ is 8.03 × 10⁻¹⁶ Ω m² along a, 19.5 along c and 41.8 along b, with a harmonic mean of 15.0."]}, "run_times": {"this_property": ["r²SCAN single point with band energies, 5 runs (10 atoms, 288 k-points): from 14 s (bands at 96 k-points) to 25 s (bands at 320 k-points) on 16 vCPUs (AMD EPYC), summing to 90 s.", "BoltzTraP2, band interpolation and Boltzmann transport, 3 runs (10 atoms): from 3 s (7 bands, 96 irreducible k-points) to 6 s (8 bands, 560 irreducible k-points) on 4 vCPUs, summing to 13 s.", "Together these used 25 vCPU-minutes."]}}